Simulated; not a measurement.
{"material": "amorphous SiO₂/largely crystalline HfO₂ with an oxide layer of 75% Sr and 25% B", "family": "dipole layers between amorphous silica and largely crystalline hafnia", "design": {"dopant": "B", "codopant": "Sr", "share": 75}, "added_cations_1e14_per_cm2": {"B": 1.81, "Sr": 5.44}, "method": "Learned potentials made this structure. NEP89 quenched the two films, and PET-MAD relaxed them, and then, with every mass set to 25 u, melted the middle of the stack at 5000 K, held it at 3200 K for 4.5 ps, cooled it to 1400 K in 9 ps and then to 100 K, and relaxed it. r²SCAN at 500 eV (PAW, Γ point, dipole correction) then relaxed it for up to 12 steps, towards 0.12 eV/Å. Atoms tagged 0 stayed where the potentials put them, and those tagged 2 moved as one body. The undoped stacks' and crystalline oxides' values were calculated beforehand in the DFT code, with the same PAW files. A threshold shift is the vacuum step of a blank, which is the same stack with a layer of HfO₂, less this stack's.", "check_against_measurements": "This method missed its check: for six elements, differences between mean shifts were 0.32 V off, where 0.25 was allowed and predicting no change gives 0.44. That supports a large change's direction, and not its size. The other quantities are unchecked. No measured shift was compared for B. Measured with Sr alone, in other stacks: the most negative of five caps of unknown dose (Kirsch et al., Applied Physics Letters, 2008), whose shifts were 0.25 to 0.6 V in size (Sivasubramani et al., VLSI Symposium 2007).", "limits": "There is no silicon channel, gate metal or fixed charge, and the layer was put at the interface by hand. The potentials have no explicit long-range electrostatics. PET-MAD's energies favour large dipoles more than r²SCAN's do, so it probably exaggerates differences between layers. The slab's free faces can set its gap. The melt's height is fixed by an assumed volume for each oxide, which the added thickness mostly repeats.", "note": "This is one small glass. Its step scatters from glass to glass by 0.6 to 1.2 V, depending on the layer, so only the mean of many is a prediction. A state's shares are as the DFT code divides it among the atoms, and another division would give other shares.", "zero_of_the_shifts": "The blank only adds HfO₂ to HfO₂, which should shift nothing, yet its vacuum step lies 0.26 ± 0.05 V from that of the stack with no layer, for an unknown cause. So the zero of these shifts is unsure by about that much, and those from the blank were mostly more negative than the measured ones.", "threshold_shift_of_all_cells_V": {"mean": -0.932, "standard_error": 0.089, "cells": 127, "mean_from_the_stack_with_no_layer": -0.661}, "r2SCAN": {"vacuum_step_hafnia_less_silica_eV": -2.106, "slab_gap_eV": 3.096, "highest_filled_state_shares": {"O": 0.94, "Si": 0.03, "Hf": 0.0, "Sr": 0.02, "B": 0.01}, "lowest_empty_state_shares": {"O": 0.39, "Si": 0.0, "Hf": 0.61, "Sr": 0.0, "B": 0.0}, "threshold_shift_V": 0.96, "largest_force_left_eV_per_angstrom": 0.097, "dopants": {"B": {"effective_coordination_number": 2.92, "oxygen_bond_angstrom": 1.378, "share_of_its_oxygens_on_Si": 0.33, "share_of_its_oxygens_on_Hf": 0.33}, "Sr": {"effective_coordination_number": 4.91, "oxygen_bond_angstrom": 2.494, "share_of_its_oxygens_on_Si": 0.45, "share_of_its_oxygens_on_Hf": 0.45}}, "Si_O_Si_bridges": 44, "oxygens_on_one_Si": 8, "O_O_bonds": 0}, "structure_from_the_learned_potentials": {"cell_angstrom": [10.5, 10.5, 29.0], "elements": "O O O O O O O O O Si O O Si Si O Si Si Si O O O O O O O Si O O O O O Si O O O O O O O O O O Si Si Si O Si O O O Si O O O Si Si O O Si Si Si O Si O Si Si O O Si O Si Si O Hf O O Hf Hf Hf O O Hf Hf O O O O Hf O O O O Hf Hf Hf Hf Hf O O O O Hf Hf O O O Hf O Hf O O O Hf Hf O O Hf O O Hf O Hf O O O Hf Hf O O O O O O Hf O O O O O O O O O O Sr O O O Sr Sr O O Sr O O B O Sr B O Sr", "tags": "01101110110101000101001000100111001000011100110111111101000100000100111121112212122111121122111111222112222212221121222222121221111122122212111111111111111111111", "positions_angstrom": [[2.528, 2.356, 7.964], [2.135, 6.379, 10.956], [9.506, 9.994, 10.915], [9.384, 2.866, 5.691], [1.075, 2.446, 13.101], [2.579, 4.195, 11.706], [8.87, 8.092, 14.401], [5.701, 1.542, 8.349], [4.719, 1.759, 10.942], [1.729, 7.761, 10.162], [9.777, 0.232, 5.961], [7.986, 7.932, 9.786], [1.121, 2.605, 8.738], [9.149, 0.1, 12.341], [4.651, 5.591, 5.421], [5.046, 5.304, 8.575], [5.757, 1.38, 6.736], [9.376, 8.826, 9.794], [10.267, 6.33, 7.777], [7.973, 4.099, 12.063], [6.161, 8.542, 8.079], [0.676, 4.146, 8.581], [5.141, 10.23, 12.769], [8.3, 8.687, 6.409], [2.06, 7.514, 8.562], [2.782, 2.344, 6.345], [4.039, 1.822, 13.748], [6.246, 7.569, 5.636], [6.214, 5.723, 7.544], [6.564, 7.804, 13.05], [0.072, 7.808, 10.116], [9.138, 5.151, 11.52], [2.756, 3.814, 5.657], [6.211, 10.37, 6.262], [7.173, 2.268, 10.307], [10.495, 1.789, 7.896], [9.468, 9.701, 8.415], [2.093, 6.323, 6.252], [4.251, 1.66, 6.123], [2.394, 8.992, 10.864], [1.135, 2.406, 10.356], [5.866, 8.879, 10.751], [6.706, 8.83, 6.582], [8.045, 3.649, 6.277], [10.269, 8.907, 14.572], [6.435, 2.13, 12.86], [3.29, 5.213, 6.24], [7.568, 5.774, 14.447], [0.024, 4.462, 11.928], [5.364, 6.568, 9.637], [4.959, 1.403, 12.531], [5.329, 3.948, 9.45], [7.643, 10.07, 12.596], [8.829, 6.537, 12.277], [1.117, 7.121, 7.291], [7.63, 2.534, 11.813], [1.428, 1.684, 5.696], [7.371, 4.934, 5.449], [9.78, 4.975, 8.543], [1.222, 3.286, 11.775], [6.162, 5.963, 5.938], [6.855, 2.518, 6.301], [9.676, 9.382, 6.844], [8.59, 4.231, 7.717], [10.389, 1.69, 6.265], [6.356, 7.9, 9.541], [3.717, 4.89, 7.77], [0.492, 8.458, 6.599], [6.34, 9.212, 12.257], [9.055, 5.279, 9.937], [5.645, 2.384, 9.723], [7.96, 7.04, 13.591], [3.484, 9.041, 23.579], [3.503, 4.241, 17.948], [10.457, 2.702, 19.558], [7.031, 2.692, 19.438], [1.734, 2.64, 23.149], [1.735, 7.889, 23.146], [10.476, 4.029, 17.847], [6.986, 6.6, 23.515], [5.096, 2.931, 17.783], [3.484, 5.225, 22.048], [5.235, 7.888, 23.147], [3.471, 2.882, 19.71], [1.709, 0.41, 17.829], [5.256, 0.425, 17.966], [6.986, 5.404, 19.96], [10.488, 10.475, 22.048], [10.4, 9.367, 16.123], [1.636, 5.567, 17.819], [10.482, 3.791, 23.572], [5.233, 9.355, 21.759], [1.747, 1.728, 19.451], [5.199, 1.747, 19.492], [5.405, 6.637, 19.39], [0.121, 9.56, 18.072], [7.01, 3.937, 17.735], [4.831, 8.42, 18.696], [10.485, 6.601, 23.515], [3.486, 1.351, 23.521], [1.735, 4.104, 21.757], [6.76, 9.51, 18.171], [3.447, 9.766, 18.049], [8.737, 9.359, 21.755], [1.737, 1.378, 21.567], [8.738, 6.63, 21.561], [8.734, 2.638, 23.141], [10.486, 9.042, 23.573], [8.75, 1.508, 19.356], [6.982, 3.789, 23.568], [5.231, 1.376, 21.561], [6.986, 1.349, 23.512], [8.726, 6.464, 19.44], [1.56, 6.723, 19.396], [5.234, 6.627, 21.563], [8.641, 10.365, 18.018], [5.233, 2.639, 23.142], [8.734, 4.108, 21.754], [8.74, 1.379, 21.559], [10.484, 5.224, 22.047], [1.737, 6.626, 21.563], [6.985, 10.473, 22.046], [0.022, 0.182, 19.861], [3.485, 3.792, 23.574], [1.044, 8.047, 14.182], [6.984, 5.224, 22.046], [3.485, 10.474, 22.052], [0.006, 5.405, 19.894], [6.919, 0.178, 19.928], [6.158, 9.131, 16.238], [3.484, 5.791, 19.725], [3.45, 0.281, 19.873], [1.738, 9.353, 21.755], [8.736, 7.891, 23.143], [10.184, 7.831, 19.046], [3.484, 6.6, 23.518], [10.485, 1.35, 23.518], [5.232, 4.106, 21.752], [2.003, 8.383, 18.348], [6.985, 9.04, 23.572], [8.836, 2.709, 17.641], [1.819, 2.99, 17.809], [8.703, 5.284, 17.833], [7.248, 7.768, 19.005], [1.797, 6.054, 15.316], [3.18, 6.031, 13.106], [0.24, 4.115, 15.887], [10.103, 10.239, 13.588], [5.561, 1.381, 15.676], [3.08, 8.546, 13.044], [3.417, 4.293, 15.983], [8.956, 1.727, 12.276], [2.029, 2.334, 15.178], [4.459, 7.613, 15.281], [5.404, 5.458, 17.797], [2.647, 5.564, 11.944], [6.841, 3.451, 15.867], [8.861, 3.696, 14.564], [4.858, 8.762, 15.826], [3.863, 9.777, 16.049], [5.205, 5.382, 14.683]]}, "structure_after_r2SCAN": {"cell_angstrom": [10.5, 10.5, 29.0], "elements": "O O O O O O O O O Si O O Si Si O Si Si Si O O O O O O O Si O O O O O Si O O O O O O O O O O Si Si Si O Si O O O Si O O O Si Si O O Si Si Si O Si O Si Si O O Si O Si Si O Hf O O Hf Hf Hf O O Hf Hf O O O O Hf O O O O Hf Hf Hf Hf Hf O O O O Hf Hf O O O Hf O Hf O O O Hf Hf O O Hf O O Hf O Hf O O O Hf Hf O O O O O O Hf O O O O O O O O O O Sr O O O Sr Sr O O Sr O O B O Sr B O Sr", "tags": "01101110110101000101001000100111001000011100110111111101000100000100111121112212122111121122111111222112222212221121222222121221111122122212111111111111111111111", "positions_angstrom": [[2.528, 2.356, 7.964], [1.981, 6.214, 10.822], [9.46, 10.024, 10.887], [9.384, 2.866, 5.691], [0.998, 2.278, 13.041], [2.486, 4.129, 11.769], [8.684, 8.074, 14.356], [5.701, 1.542, 8.349], [4.637, 1.746, 10.877], [1.692, 7.69, 10.156], [9.777, 0.232, 5.961], [7.958, 7.942, 9.82], [1.121, 2.605, 8.738], [9.06, 0.093, 12.309], [4.651, 5.591, 5.421], [5.046, 5.304, 8.575], [5.757, 1.38, 6.736], [9.348, 8.831, 9.788], [10.267, 6.33, 7.777], [7.87, 4.08, 12.011], [6.161, 8.542, 8.079], [0.676, 4.146, 8.581], [5.064, 10.222, 12.734], [8.3, 8.687, 6.409], [2.06, 7.514, 8.562], [2.782, 2.344, 6.345], [3.896, 1.788, 13.652], [6.246, 7.569, 5.636], [6.214, 5.723, 7.544], [6.469, 7.761, 12.926], [0.042, 7.821, 10.114], [9.09, 5.1, 11.525], [2.756, 3.814, 5.657], [6.211, 10.37, 6.262], [7.124, 2.208, 10.292], [10.495, 1.789, 7.896], [9.468, 9.701, 8.415], [2.093, 6.323, 6.252], [4.251, 1.66, 6.123], [2.412, 8.85, 10.915], [1.09, 2.366, 10.343], [5.802, 8.933, 10.682], [6.706, 8.83, 6.582], [8.045, 3.649, 6.277], [10.119, 8.822, 14.468], [6.317, 2.119, 12.82], [3.29, 5.213, 6.24], [7.4, 5.737, 14.388], [-0.064, 4.363, 11.998], [5.359, 6.565, 9.639], [4.844, 1.379, 12.456], [5.327, 3.951, 9.454], [7.555, 10.054, 12.543], [8.786, 6.478, 12.293], [1.117, 7.121, 7.291], [7.536, 2.511, 11.793], [1.428, 1.684, 5.696], [7.371, 4.934, 5.449], [9.78, 4.975, 8.543], [1.148, 3.197, 11.778], [6.162, 5.963, 5.938], [6.855, 2.518, 6.301], [9.676, 9.382, 6.844], [8.59, 4.231, 7.717], [10.389, 1.69, 6.265], [6.333, 7.907, 9.536], [3.717, 4.89, 7.77], [0.492, 8.458, 6.599], [6.252, 9.2, 12.199], [9.077, 5.264, 9.948], [5.606, 2.38, 9.701], [7.822, 6.991, 13.533], [3.271, 8.986, 23.357], [3.292, 4.212, 17.75], [10.245, 2.639, 19.357], [6.824, 2.635, 19.255], [1.522, 2.586, 22.927], [1.523, 7.834, 22.925], [10.265, 3.973, 17.677], [6.774, 6.545, 23.294], [4.882, 2.91, 17.622], [3.271, 5.17, 21.827], [5.022, 7.834, 22.926], [3.26, 2.841, 19.538], [1.534, 0.387, 17.605], [5.056, 0.392, 17.764], [6.771, 5.347, 19.73], [10.276, 10.421, 21.826], [10.295, 9.295, 16.001], [1.403, 5.551, 17.571], [10.27, 3.736, 23.351], [5.021, 9.301, 21.538], [1.554, 1.68, 19.251], [4.982, 1.703, 19.291], [5.198, 6.605, 19.16], [-0.043, 9.504, 17.921], [6.785, 3.912, 17.582], [4.65, 8.388, 18.459], [10.273, 6.547, 23.293], [3.274, 1.296, 23.3], [1.523, 4.05, 21.535], [6.577, 9.47, 17.97], [3.264, 9.726, 17.822], [8.525, 9.305, 21.534], [1.524, 1.323, 21.345], [8.526, 6.576, 21.339], [8.522, 2.584, 22.92], [10.273, 8.988, 23.351], [8.538, 1.456, 19.139], [6.77, 3.734, 23.346], [5.019, 1.322, 21.339], [6.774, 1.295, 23.29], [8.514, 6.414, 19.216], [1.344, 6.665, 19.166], [5.022, 6.573, 21.342], [8.459, 10.314, 17.823], [5.021, 2.584, 22.92], [8.522, 4.053, 21.532], [8.528, 1.325, 21.338], [10.272, 5.17, 21.825], [1.525, 6.572, 21.342], [6.773, 10.418, 21.824], [-0.17, 0.134, 19.669], [3.272, 3.737, 23.353], [0.853, 7.919, 14.062], [6.771, 5.17, 21.825], [3.272, 10.419, 21.831], [-0.208, 5.337, 19.674], [6.713, 0.118, 19.717], [6.028, 9.199, 16.019], [3.272, 5.743, 19.496], [3.248, 0.227, 19.658], [1.525, 9.298, 21.533], [8.524, 7.837, 22.922], [9.982, 7.754, 18.823], [3.272, 6.545, 23.297], [10.273, 1.295, 23.297], [5.02, 4.051, 21.531], [1.822, 8.379, 18.254], [6.773, 8.986, 23.35], [8.612, 2.66, 17.447], [1.618, 2.969, 17.653], [8.499, 5.238, 17.62], [7.041, 7.706, 18.769], [1.508, 5.805, 14.982], [3.074, 6.08, 12.982], [0.04, 3.964, 15.728], [10.004, 10.186, 13.543], [5.448, 1.319, 15.49], [2.957, 8.603, 13.131], [3.207, 4.218, 15.799], [8.852, 1.72, 12.308], [1.854, 2.139, 15.133], [4.418, 7.591, 15.103], [5.194, 5.441, 17.574], [2.539, 5.522, 11.867], [6.608, 3.418, 15.727], [8.62, 3.614, 14.495], [4.748, 8.762, 15.624], [3.693, 9.731, 15.818], [5.023, 5.328, 14.52]]}, "run_times": ["melt and quench of 2 cells with the learned potential PET-MAD, 64 runs (161 atoms): 2,542 to 6,473 s each on 4 vCPUs (AMD EPYC, Intel Xeon).", "r²SCAN relaxation, 127 runs (161 atoms): 115 to 875 s each on 16 vCPUs (AMD EPYC, Intel Xeon).", "HSE06 single point, 4 runs (161 atoms): 391 to 465 s each on 16 vCPUs (AMD EPYC)."]}